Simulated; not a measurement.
{"formula": "Ba2YO4", "space_group": "I4/mmm", "property": "electric field gradients and quadrupole couplings", "method": {"name": "r²SCAN", "program": "dft", "known_error": "In our tests on 74 crystals, none a known magnet or with a U, 83 quadrupole couplings lay typically 10% from the measured ones, but small ones can be far off, and in four salts with nearly degenerate d orbitals Fe's Mössbauer splittings were mostly 1.6 to 3 times too large."}, "notes": ["The gradients are for atoms at rest. Vzz is the tensor's principal value of largest size. A coupling is the size of eQVzz/h, for the isotope's tabulated quadrupole moment Q (Stone, IAEA, INDC(NDS)-0833, 2021). A site's number counts its element's sites in the structure's order.", "The gradients are those of the magnetic state, whose order, uneven filling of the orbitals or slight distortion can give a site a gradient or an asymmetry that the structure's symmetry forbids. Where it makes a site's atoms differ, the largest is given. An NQR line leaves out the hyperfine field of that order, which would split it.", "The remaining notes are on the crystal's structure and ground state.", "Without a U, r²SCAN can turn an insulating oxide or halide with moments into a metal.", "r²SCAN can give a metal moments that are too large, or that the real one lacks, and can choose the wrong order."], "caution": "Some of these results are doubtful; see the notes after them.", "values": {"sites": {"Ba": {"Vzz_1e21_V_per_m2": -6.27, "asymmetry": 0.0, "isotope": "137Ba", "quadrupole_coupling_size_MHz": 35.8, "highest_NQR_line_MHz": 17.9}, "Y": {"Vzz_1e21_V_per_m2": 10.5, "asymmetry": 0.0}, "O1": {"Vzz_1e21_V_per_m2": -1.69, "asymmetry": 0.37, "Vzz_axis": "at right angles to c (towards a neighbouring Y)", "isotope": "17O", "quadrupole_coupling_size_MHz": 1.05, "highest_NQR_line_MHz": 0.306}, "O2": {"Vzz_1e21_V_per_m2": 6.82, "asymmetry": 0.0, "Vzz_axis": "along c (along its bonds to Ba and Y)", "isotope": "17O", "quadrupole_coupling_size_MHz": 4.22, "highest_NQR_line_MHz": 1.27}}}, "structure": {"cell": {"a": 4.39, "c": 13.344}, "sites": [["Ba", "4e", 0, 0, 0.3578], ["Y", "2a", 0, 0, 0], ["O", "4c", 0, 0.5, 0], ["O", "4e", 0, 0, 0.1688]], "relaxed_in": "r²SCAN", "starting_structure": "a calculated one from the Alexandria database"}, "ground_state": {"method": "r²SCAN", "program": "dft", "energy_above_hull_meV_per_atom": 117, "magnetic_order": "ferromagnetic"}, "notes_on_the_results": {"notes": ["By Löwdin's projections, O1's p orbital along the axis of Vzz holds 1.64 electrons, and the two across it 1.65 each on average; O2's p orbital along the axis of Vzz holds 1.45 electrons, and the two across it 1.71 each on average. These counts move charge from anions to cations, so they compare only between sites with like neighbours, and to about 0.03 electron. In our tests such counts followed large changes of a gradient, but not always those of about 10%.", "At Ba and Y, a coarser mesh of k-points may change the gradient by up to a quarter, or by 0.04 × 10²¹ V/m² where it is small."]}, "run_times": {"this_property": ["r²SCAN single point with electric field gradients, 2 runs (7 atoms, spin-polarised): 23 s (1,600 k-points) and 39 s (3,087 k-points) on 16 vCPUs (AMD EPYC).", "r²SCAN single point (7 atoms, 800 k-points, spin-polarised): 39 s on 4 vCPUs (AMD EPYC).", "Together these used 19 vCPU-minutes."]}}